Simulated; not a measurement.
{"formula": "BaCo(CO3)F2", "space_group": "P6_3", "property": "effective masses", "method": {"name": "r²SCAN+U without spin–orbit coupling or phonons, as the bare bands' conductivity masses, averaged over each edge's carriers at 300 K", "program": "The DFT code and BoltzTraP2 26.3.1"}, "notes": ["A carrier's mass is the harmonic mean over directions.", "The distance to the next band is the least at one k-point, among the states within 0.1 eV of the edge.", "The masses are averaged over magnetic domains.", "The moments are held in their order, which a real crystal may have lost at 300 K. Another order, even of nearly the same energy, can halve or double a heavy mass.", "Values are capped at 50 mₑ. A heavier mass is only rough, and the interpolation's noise can make it far too light.", "These masses can depend strongly on the U, and with the same U two codes differed by a quarter in one of our tests. Real carriers in such a crystal may hop as small polarons, which are left out.", "The remaining notes are on the crystal's structure and ground state.", "In our tests on oxides, the gap in r²SCAN with a U missed measured ones by 0.5 eV on average, and was about as often too wide as too narrow.", "r²SCAN+U can choose the wrong magnetic order, or give one to a crystal that really has none.", "With a U, an order of the d orbitals can distort a crystal far more than it really does."], "caution": "Some of these results are doubtful; see the notes after them.", "structure": {"cell": {"a": 4.866, "c": 9.827}, "sites": [["Ba", "2a", 0, 0, 0], ["Co", "2b", "1/3", "2/3", 0.248], ["C", "2b", "1/3", "2/3", 0.7585], ["O", "6c", 0.1082, 0.3768, 0.7583], ["F", "2b", "1/3", "2/3", 0.0482], ["F", "2b", "1/3", "2/3", 0.4575]], "relaxed_in": "r²SCAN+U (U = 2.3 eV on Co)", "starting_structure": "a calculated one from the Open Quantum Materials Database"}, "values": {"electron_mass_mₑ": 8.9, "electron_masses_by_direction_mₑ": {"in the ab plane": 6.0, "along c": "over 50"}, "electron_density_of_states_mass_mₑ": 15, "effective_density_of_conduction_states_at_300_K_per_cm3": 1.4e+21, "distance_to_the_next_conduction_band_of_its_spin_eV": 0.0, "hole_mass_mₑ": 18, "hole_masses_by_direction_mₑ": {"in the ab plane": 13, "along c": "over 50"}, "hole_density_of_states_mass_mₑ": 18, "effective_density_of_valence_states_at_300_K_per_cm3": 1.9e+21, "distance_to_the_next_valence_band_of_its_spin_eV": 0.0}, "ground_state": {"method": "r²SCAN+U", "program": "dft", "energy_above_hull_meV_per_atom": 11, "magnetic_order": "antiferromagnetic"}, "notes_on_the_results": {"notes": ["Electrons: 5.98 mₑ in the ab plane and 340 along c, with a harmonic mean of 8.89. Their density-of-states mass, with all bands and valleys, is 14.8 mₑ. At the edge's own wavevector, the next band of its spin lies 0.02 eV higher. Among the states within 0.1 eV of the edge, that vertical distance falls to zero.", "Holes: 12.6 mₑ in the ab plane and 130 along c, with a harmonic mean of 18.1. Their density-of-states mass, with all bands and valleys, is 17.7 mₑ. Two bands of one spin meet at the edge, to within 5 meV.", "The magnetic cell is twice as large as the crystal's primitive cell. That folds the bands, so the next band can be the same one, brought from another wavevector.", "The remaining notes are on the crystal's structure and ground state.", "The crystal's relaxation began in space group P6_3/m with 16 atoms in the primitive cell, and didn't keep that symmetry."], "on_the_method": {"known_error": "We have no test on magnets or on bands as narrow as its electrons' and holes', whose masses depend strongly on the functional and the U, and whose real carriers often hop as small polarons."}}, "run_times": {"this_property": ["r²SCAN+U single point with band energies, 4 runs (32 atoms, 128 k-points, spin-polarised): from 89 s (bands at 52 k-points) to 6.7 min (bands at 320 k-points) on 16 vCPUs (AMD EPYC), summing to 18 min.", "BoltzTraP2, band interpolation and Boltzmann transport (32 atoms, 20 bands, 306 irreducible k-points): 7 s on 4 vCPUs (AMD EPYC).", "Together these used 4.8 vCPU-hours."]}}